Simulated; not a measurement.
{"formula": "Hf3ZrO8", "space_group": "P-1", "property": "barrier to an ion's migration", "of": {"ion": "O", "charge": -2, "mechanism": "vacancy", "path": "the easiest"}, "method": {"name": "HSE06 in a supercell, on paths from nudged elastic bands in the learned potential PET-MAD", "program": "The DFT code, with UPET 0.3.1 and ASE 3.30 for the paths", "known_error": "In our tests on 21 barriers of charged defects in insulators, nearly all of them vacancies, HSE06 missed the measured one by 0.16 eV on average and was too low in 17, where r²SCAN missed by 0.13 eV."}, "notes": ["The barrier is the least energy, above the lowest form of one isolated vacancy, at which the hops that were found join into an endless path. The energy to make the vacancy, its binding to other defects, and zero-point motion are left out.", "The supercell has 96 atoms and repeats every 10.6 Å, with the crystal's lattice held. The vacancy is made by removing O²⁻, against a uniform background charge, so no polaron goes with it. The lattice is r²SCAN's, and HSE06's own could give another barrier. The potential has no notion of charge, so its own energies may be those of another charge.", "The potential's own figures and the size corrections come from structures that the learned potential PET-MAD relaxed and DFT didn't. The potential was trained on r²SCAN, and has no notion of charge.", "Each energy has its own size correction, for the strain between the defect and its periodic copies, which the potential finds in a cell of 288 atoms. By a sum over point charges, the charge's interaction with its copies makes the barrier too high by about 0.5 eV divided by the static permittivity, which wasn't calculated.", "HSE06 samples the supercell's whole zone with one special k-point.", "An element's sites are numbered in the order in which the structure lists them.", "The search follows a limited number of forms and hops, and can miss a lower path.", "Fixed settings of the search for hops, unless a run says otherwise: BFGS relaxes the defect's forms to 0.015 eV/Å or for 150 steps, whichever comes first. Each hop is first relaxed halfway along, in up to 5 of the roomiest ways past the atoms in between. Only hops that may bear on a barrier, and a few more, get a band, by one of those ways. Another way gets one only if its middle lies below that band's top, so a lower way can be missed. A band starts with 5 to 9 images between its ends, and has springs of 1 eV/Å² and the improved tangent. FIRE moves it to 0.3 eV/Å or for 25 steps, and then, with its top image climbing and looser limits for the others, to 0.04 eV/Å or for 80 steps. A band that passes a resting place is split there. A top image that hasn't settled is then moved on its own, by BFGS. A hop is given up if its ends relax to other places, if over 0.12 eV/Å is left on its top image, or if an atom jumps over 2.2 Å between images. In a larger cell BFGS relaxes each form and saddle to 0.01 eV/Å or for 110 steps, with a saddle kept from moving along its band. Any band still running 120 minutes into the search is stopped, and so is any relaxation at 180 minutes.", "Fixed settings of DFT's correction of a hop: it takes up to 10 quasi-Newton steps, which start from the potential's force constants and move no atom over 0.2 Å. They end once the next is predicted to change the energy by under 0.02 eV, or 0.06 after the last that is allowed, and that change is added. A saddle whose first forces reach 0.15 eV/Å (rms) is also tested by a step off it, if any step is left. HSE06 takes its own such steps after the semilocal functional's, from that one's geometry and force constants wherever it has settled the cell.", "The values leave out spin–orbit coupling.", "The remaining notes are on the crystal's structure and ground state.", "The gap in r²SCAN is typically 20 to 30% too narrow, by our tests."], "structure": {"cell": {"a": 5.124, "b": 5.304, "c": 10.385, "alpha": 89.94, "beta": 89.92, "gamma": 80.54}, "sites": [["Hf", "2i", 0.2232, 0.2082, 0.4791], ["Hf", "2i", 0.2236, 0.2084, 0.9794], ["Hf", "2i", 0.2244, 0.7089, 0.7712], ["Zr", "2i", 0.224, 0.7088, 0.2711], ["O", "2i", 0.0497, 0.9791, 0.1281], ["O", "2i", 0.0504, 0.4769, 0.1206], ["O", "2i", 0.0526, 0.9777, 0.6284], ["O", "2i", 0.0536, 0.4797, 0.6207], ["O", "2i", 0.4289, 0.3458, 0.8335], ["O", "2i", 0.4303, 0.342, 0.3333], ["O", "2i", 0.4306, 0.844, 0.4175], ["O", "2i", 0.4314, 0.8451, 0.9164]], "relaxed_in": "r²SCAN", "starting_structure": "an ordered model of a disordered alloy, made by putting other elements into a structure from the Materials Project or the Crystallography Open Database and relaxing it with the learned potential PET-OMat"}, "values": {"barrier_eV": 0.85, "path_crosses_the_crystal": "along b", "hops_calculated_in_DFT": [{"between": "O8 and O5", "length_Å": 2.79, "saddle_above_the_lowest_form_eV": 0.82}, {"between": "O8 and O5", "length_Å": 2.79, "saddle_above_the_lowest_form_eV": 0.85}, {"between": "O7 and O6", "length_Å": 2.78, "direction": "in the bc plane", "saddle_above_the_lowest_form_eV": 0.85}, {"between": "O7 and O6", "length_Å": 2.8, "direction": "in the bc plane", "saddle_above_the_lowest_form_eV": 0.86}], "energy_above_the_lowest_form_eV": {"O5": 0.0, "O8": 0.0, "O7": 0.01, "O6": 0.05}, "neighbours_of_the_moving_ion": {"at_the_limiting_saddle": "1 Hf at 2.04 Å and 1 Zr at 2.17 Å", "nearest_other_atom_there": "O at 2.65 Å", "nearest_Hf_there_had_they_not_moved": "1.94 Å", "nearest_Hf_when_it_is_on_its_lattice_site": "2 at 2.04 to 2.14 Å"}, "size_correction_in_the_barrier_eV": 0.0, "by_the_learned_potential_alone": {"barrier_eV": 0.79, "energies_along_the_limiting_hop_without_size_correction_eV": [0.0, 0.48, 0.8, 0.73, 0.54, 0.2, 0.03], "limiting_hop_bows_by_Å": 0.4}}, "ground_state": {"method": "r²SCAN", "program": "dft", "energy_above_hull_meV_per_atom": 0, "magnetic_order": "none"}, "notes_on_the_results": {"notes": ["As the potential relaxes it, without DFT, the vacancy is lowest at O8. It is as low at O7, 0.02 eV higher at O5, 0.05 eV higher at O6 and 0.62 eV higher at O2.", "The potential's figures are counted from its own lowest form, which it puts 0.02 eV below the one that is lowest in HSE06.", "For comparison, r²SCAN by the DFT code puts the limiting saddle 0.79 eV above the same form of the vacancy, with the same correction for the cell's size, where HSE06 has 0.85.", "On the vacancy as r²SCAN had relaxed it, HSE06 found forces of 0.13 eV/Å (rms), and took 1 step, which moved atoms by up to 0.04 Å. On the saddle as r²SCAN had relaxed it, HSE06 found forces of 0.12 eV/Å (rms), and took 1 step, which moved atoms by up to 0.04 Å.", "Of 53 candidate hops, the potential has a finished band for 19. With no correction for the cell's size, it has the limiting hop's top at 0.80 eV. The lowest hops that this calculation left to the potential are one from O5 to O2, of 2.53 Å, with its top at 0.80 eV; one from O8 to O1, of 2.53 Å, at 0.99 eV; one from O6 to O4, of 2.55 Å, at 1.00 eV. Those with no finished band include one from O2 to O1, of 2.66 Å along b, whose roughly relaxed middle lies at 1.82 eV.", "HSE06's barrier was sought only for the easiest path. In the semilocal functional, the easiest path takes 0.80 eV, and joining hops into one network in all three directions takes 0.97 eV, by a calculation that rests partly on structures which only the potential relaxed.", "In the supercell the potential has 0.80 eV for the saddle that limits its own easiest path, and on the same structures, with no atom moved, a second potential, PET-OMat, has 0.77 eV."]}, "run_times": {"this_property": ["HSE06 single point, 17 runs: from 17 s (24 atoms, 12 k-points) to 96 s (95 atoms, 1 k-point, charged cell) on 16 vCPUs (AMD EPYC), summing to 21 min.", "r²SCAN single point, 17 runs: from 7 s (24 atoms, 12 k-points) to 51 s (95 atoms, 1 k-point, charged cell) on 4 vCPUs (AMD EPYC), summing to 11 min.", "The learned potential PET-MAD, relaxations and nudged elastic bands for a vacancy's hops, then single points of the smaller cell in PET-OMat (95 atoms, at least 19 paths, minima and saddles relaxed again with 287 atoms): 11 min on 16 vCPUs (AMD EPYC).", "The learned potential PET-MAD, finite-difference Hessian to precondition DFT's steps, 8 runs (95 atoms): 90 s to 1.8 min each on 4 vCPUs (AMD EPYC), summing to 13 min.", "Together these used 10 vCPU-hours."]}}